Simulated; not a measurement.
{"formula": "Hf3Pd2N", "space_group": "Cmmm", "property": "optical response and colour of a metal", "method": {"name": "r²SCAN", "program": "dft", "known_error": "In our tests on 21 metals, its reflectance near 633 nm missed the measured one by 4 percentage points in the median, but by 19 to 28 in copper, TiN and AuAl₂, and in an earlier test by 38 in VN."}, "notes": ["The spectrum is that of independent particles, without local fields or spin–orbit coupling. The free electrons' damping isn't calculated, but taken as 0.1 eV. The transitions between bands are smeared by 0.1 eV, and their lifetimes, which would smooth peaks and dips, are left out.", "A reflectance is a flat surface's at normal incidence, and the colour is that of its mirror reflection in daylight. They and ε are means over polarisations. The film is free-standing and has that mean ε, and the sunlight is AM1.5G. The sphere is far smaller than the wavelength, and a value for a range is a mean over photon energy.", "The lowest plasmon is taken as the first energy at which ε₁ rises through zero with an ε₂ under 2, or under 5 if that zero is sharp. The strongest peak of energy loss can lie far higher. Over 8 eV ε₁ often grazes zero, so the plasmon can be many eV wide, and another zero could have counted. Its energy hasn't been tested against measurement."], "values": {"unscreened_plasma_energy_of_free_electrons_eV": 3.77, "least_unscreened_plasma_energy_over_polarisations_eV": 3.47, "polarisation_of_plasmon_and_onset": "along c", "lowest_plasmon_eV": 12.11, "interband_onset_eV": null, "reflectance_percent": {"450 nm": 49, "550 nm": 52, "633 nm": 55, "650 nm": 54}, "permittivity_at_633_nm": {"ε1": 0.42, "ε2": 24}, "interband_ε2": {"0.5 eV": 51, "0.75 eV": 35, "1 eV": 26, "1.25 eV": 22, "1.5 eV": 22, "2 eV": 23, "3 eV": 12, "5 eV": 8.6}, "colour_CIELAB": {"L*": 78, "a*": 1, "b*": 3, "C*": 3}, "sunlight_absorbed_by_an_opaque_piece_percent": 45, "daylight_through_a_10_nm_film_percent": 25, "width_of_hyperbolic_range_eV": 0.0, "absorption_of_a_small_sphere_in_water_um2_per_um3": {"400 to 700 nm": 16, "700 to 1350 nm": 5.7}, "mean_interband_ε2_from_800_to_2500_nm": 29}, "structure": {"cell": {"a": 4.54, "b": 13.233, "c": 3.208}, "sites": [["Hf", "2a", 0, 0, 0], ["Hf", "4j", 0, 0.3781, 0.5], ["Pd", "4i", 0, 0.1962, 0], ["N", "2b", 0.5, 0, 0]], "relaxed_in": "r²SCAN", "starting_structure": "a calculated one from the Alexandria database"}, "ground_state": {"method": "r²SCAN", "program": "dft", "energy_above_hull_meV_per_atom": 116, "magnetic_order": "none"}, "notes_on_the_results": {"notes": ["The free electrons' plasma energy is 3.77 eV (3.5 along a, 3.5 along b and 4.3 along c). The plasmon is given for light polarised along c, where the crystal conducts best. That polarisation's ε₁ first rises through zero at 1.91 eV, but with an ε₂ of 15 that is too damped to count as a plasmon. The lowest zero that is sharp, or has little loss, is the plasmon at 12.11 eV.", "For light polarised along c, the ε₂ of the transitions between bands is already over 1 at 0.3 eV, the lowest energy that is looked at, so no onset is given. A clear window, in which it stays under 1 just above the plasmon, is looked for only where the plasmon lies under 5 eV.", "At 633 nm, by axis, ε is 7.9 + 22i along a, −7.4 + 34i along b and 0.70 + 15i along c. Depending on the polarisation, it reflects 51% along a, 66% along b and 48% along c, a contrast of 18 points.", "The absorption of a small sphere of it in water has no strong, clear peak between 0.5 and 5 eV, but rises to 54 μm² per μm³ by 5 eV. The sphere's plasmon needs ε₁ near −3.5 and a small ε₂.", "From 0.70 eV to 2.49 eV, ε₁ is negative for one polarisation and positive for another, and that is the widest of several such stretches. But to count as hyperbolic it has to be larger in size than ε₂ in both, and no such range is 0.05 eV wide. Within that stretch it comes nearest at 1.13 eV, where ε is 1.2 + 21i along a, 13 + 23i along b and −15 + 27i along c."]}, "run_times": {"this_property": ["r²SCAN single point with independent-particle optics (6 atoms, 640 k-points, 160-point k-mesh for the optics, 116 bands, k·p interpolation between the k-points): 1.7 min on 4 vCPUs (Intel Xeon)."]}}